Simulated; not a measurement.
{"formula": "BaTiO3", "space_group": "R3m", "property": "point defect", "of": {"defect": "interstitial Cu"}, "method": {"name": "r²SCAN supercell at one k-point, searched from several starting structures in PBEsol, relaxed in VASP, given its energies by single points in our DFT code, corrected for its size, and set against HSE06's band edges, with VASP's changes of energy in a larger supercell of 130 atoms", "program": "VASP 6.6.1 for the supercells' structures, with our DFT code for their energies, our DFT code for the band edges and the permittivity, and pydefect 0.10.1 for the correction", "known_error": "Twenty-nine levels of Ti to Cu, nearly all in tetrahedral semiconductors, were 0.2 eV from measured ones on average, but both in gaps of over 3.5 eV were 0.8 too high; formation energies were 0.5 eV off for Schottky and Frenkel pairs, nearly all in halides, and a like calculation of neutral oxygen vacancies was 0.8 eV off; those tests had no larger supercell. All those tests but the oxygen vacancies' had VASP's energies for the supercells, and not our DFT code's. The cells weren't relaxed again in our DFT code, which would usually change the energies only slightly. A capture's relaxation and emission peak are more sensitive to that."}, "notes": ["Charges from +3 to −1 were calculated, in a supercell of 60 atoms whose images lie 9.8 Å apart. There, at one mean-value k-point, away from Γ, VASP relaxed 24 defect structures with PBEsol, and then, with r²SCAN, the best at each charge that the defect held. A relaxation stops, often at its first step in the second functional, once it is predicted to gain under 4 meV more in the first or 8 meV in the second, and that gain is counted. One that runs out of steps may have up to 50 meV left. The size correction (after Kumagai and Oba) uses a static permittivity of 24 to 46 by axis.", "Where Cu has a partly filled d or f shell, its levels are less sure, since r²SCAN misplaces such a shell.", "The remaining notes are on the crystal's structure and ground state.", "The gap in r²SCAN is typically 20 to 30% too narrow, by our tests."], "caution": "Some of these results are doubtful; see the notes after them.", "values": {"host_band_gap_eV": 3.96, "stable_charges": [3, 2, 1, 0], "further_charges_may_be_stable": true, "transition_levels": [{"charges": "+3/+2", "above_valence_band_eV": 1.46, "below_conduction_band_eV": 2.5}, {"charges": "+2/+1", "above_valence_band_eV": 2.63, "below_conduction_band_eV": 1.33}, {"charges": "+1/0", "above_valence_band_eV": null, "below_conduction_band_eV": null}], "formation_energy_with_fermi_level_at_valence_band_top_eV": {"+3": -2.65, "+2": -1.19, "+1": 1.44, "0": null}, "formation_energy_with_fermi_level_in_mid_gap_eV": 2.77, "growth_for_these_energies": {"favours_the_defect": "most", "chemical_potentials_from_elements_at_0_K_eV": {"Cu": 0.0}, "in_equilibrium_with": ["elemental Cu"]}, "unpaired_electrons": {"+3": 0, "+2": 1, "+1": 0}, "capture_of_a_carrier": {"charge_before": 3, "captures": "electron", "zero_phonon_line_eV": 2.5, "relaxation_energy_eV": 0.89, "mean_phonon_energy_meV": null, "huang_rhys_factor": null, "classical_barrier_to_nonradiative_capture_eV": null, "emission_peak_if_radiative_eV": 1.61, "emission_width_at_300_K_eV": 0.62}}, "structure": {"cell": {"a": 5.68, "c": 6.994}, "sites": [["Ba", "3a", 0, 0, 0], ["Ti", "3a", 0, 0, 0.4865], ["O", "9b", 0.1635, 0.8365, 0.3496]], "relaxed_in": "r²SCAN", "starting_structure": "a measured one from the Crystallography Open Database"}, "ground_state": {"method": "r²SCAN", "program": "our DFT code", "energy_above_hull_meV_per_atom": 0, "magnetic_order": "none"}, "notes_on_the_results": {"notes": ["Aligned by the mean electrostatic potential, HSE06's valence-band top lies 0.71 eV below r²SCAN's, and its conduction-band bottom 0.42 eV above r²SCAN's, whose gap is 2.82 eV with the supercell's settings. Unless it is said below, a deep level stays put while those edges move, so its depth changes by that edge's shift.", "The formation energies and levels are from single points in our DFT code with r²SCAN, at the same k-point, on the structures that VASP relaxed: the perfect cell's and the defect's at charges of +3, +2 and +1. The elements' energies are our DFT code's too, as the chemical potentials are. The structures, the spins, the orbitals that decide which states count, the band masses, the changes in the larger supercell and the relaxation that follows a capture are VASP's. So are r²SCAN's own gap and band edges above, and the energy by which the perfect crystal traps a carrier, which therefore compares only roughly with the energies here.", "With r²SCAN, VASP also relaxed the states that are stable or nearly so in a larger supercell, of 130 atoms whose images lie 12.7 Å apart, and corrected them likewise. That changed their energies by +0.13 eV at +3, +0.08 eV at +2 and −0.01 eV at +1. The results include those changes, while the structures, the relaxation that follows a capture and any other state's energy are the first cell's. Counting from the valence-band top, the first cell alone gave (+3/+2) at 1.51 eV; (+2/+1) at 2.72 eV; (+1/0) not settled.", "The level (+1/0) isn't settled: at a charge of 0, its electron might trap itself in so polar a crystal, and no distortion that would trap it was calculated. It isn't known whether the defect can turn negative.", "At a charge of +1, it has 3 O at 1.86 to 1.98 Å. At a charge of +2, with one unpaired electron and 51% of the atoms' spin on one Cu, it has 4 O at 1.93 Å. At a charge of +3, it has 4 O at 1.84 Å.", "At a charge of +3 the defect can capture an electron from the conduction-band bottom, which frees 2.50 eV. The atoms then move, and give 0.89 eV to phonons, so the emission peaks at 1.61 eV. Of that relaxation, 0.22 eV is the correction for the cell's size, mostly for the ions' polarisation beyond it. The motion and its forces are only those within the cell. By the forces that set off that motion, the phonons' mean energy is 67 meV, and so the Huang–Rhys factor is 13. That makes the band 0.58 eV wide at half its height in the cold, and 0.62 eV at 300 K. The two states' parabolas cross 0.73 eV up, which is the classical barrier to capture without light. Any error in HSE06's gap passes into these energies. The atoms' path between the two charges isn't known, so the phonons' energy, the Huang–Rhys factor and the barrier can't be trusted. This isn't the light of a transition within Cu's own d or f shells, which wasn't calculated. The electron is taken from its band's edge, though by this method it first traps itself in this crystal, by 0.27 eV, which would lower the zero-phonon line by as much. In our tests in GaN, this method's emission peaks were 0.15 to 0.9 eV too low.", "These further numbers aren't settled. With a calculated band mass of 2.5 free-electron masses, a hydrogen-like model would bind the electron at a charge of 0 by roughly 0.024 eV.", "These numbers aren't settled, and are only for information. With the Fermi level at the valence-band top, the formation energy came out at 5.38 eV or less at a charge of 0. A bound isn't a run's energy, but that of the next charge with a weakly bound carrier added.", "With the Fermi level less than 0.88 eV above the valence-band top its energy is below zero, so it would form until it had pushed the Fermi level back.", "No charge more positive than +3 was calculated, though it may reach one, so a level may be missing, and the formation energy too high. Each charge's spin was chosen at a k-point that splits degenerate levels, and in PBEsol unless another came close there, so a higher one may be the true one. Only its likeliest places were calculated, so a lower one may have been missed. Only the nearest neighbours are listed, so longer bonds may be left out. In such a compound of Ti, HSE06's gap may be too wide as well as too narrow, and the levels' depths err with it. The edges' error also passes into the formation energies of charged states, and of those with a shallow or localised carrier.", "The functionals r²SCAN, HSE06 and DD-RSH-CAM agree that this defect can turn positive (a donor level), and that it is stable at a charge of +3, +2, +1 and 0. A level counts here however deep it is, and needn't dope the crystal. Further charges may be stable in each. Of the levels that can be compared, (+3/+2) differs most: r²SCAN, HSE06 and DD-RSH-CAM put it 37%, 25% and 17% of the way up their gaps, and differ by 20% of the gap. Levels that aren't settled in r²SCAN, HSE06 or DD-RSH-CAM are left out of this comparison, and the functionals may differ more on those. These results aren't independent: each hybrid starts from r²SCAN's structures and spins and tries no other charge, and r²SCAN takes HSE06's band edges. The programs differ too, since r²SCAN's energies are our DFT code's and a hybrid's are VASP's, which can account for part of any disagreement. In r²SCAN, the two programs put this defect's levels up to 0.11 eV apart, or 2.9% of the gap."]}, "run_times": {"this_property": ["Our DFT code, r²SCAN single point, 6 runs: from 6 s (5 atoms, 128 k-points) to 86 s (61 atoms, 1 k-point, charged cell) on 4 vCPUs, summing to 3.5 min.", "Our DFT code, HSE06 single point with band energies (5 atoms, 128 k-points, bands at 2 k-points): 14 s on 16 vCPUs (AMD EPYC).", "Our DFT code, r²SCAN single point with band energies (5 atoms, 250 k-points, bands at 4 k-points): 6 s on 4 vCPUs (AMD EPYC).", "Our DFT code, r²SCAN DFPT Γ-point phonons, permittivity and Born charges with their ground state (5 atoms, 128 k-points, further k-points of its own for the field's response): 19 s on 4 vCPUs (AMD EPYC).", "pydefect, finite-size charge corrections, 32 runs: 2 to 4 s each on 4 vCPUs, summing to 72 s.", "Its runs, timed or not, include those on the perfect crystal, and any on an element, but not those behind its hull of competing phases."]}}